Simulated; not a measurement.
{"series": "Core levels of the products of the adsorption of compounds of Ga on bare Ge(100), with buckled dimers (p(2×2))", "what_changes": "the ligands", "about": "These values are gathered from the members' own records, and the series may have further members that aren't given here. A pair of members is compared in the methods that have both. The methods disagree on it if two put it in opposite orders, each by more than any stated margin, and it's otherwise too close to tell if one is within that margin. Signs are counted likewise. A percentage is null where the mean size is within the margin. Agreement between methods doesn't show that they're right.", "quantities": [{"quantity": "Ga 2p3/2 binding energy from the clean face's vacuum level, in eV", "methods_and_checks": ["Plane-wave PAW DFT in VASP 6.6.1, as the difference of total energies with and without a core hole, corrected on a surface for the hole's periodic images. Each functional takes the same structure, which r²SCAN+rVV10 in our DFT code relaxed, mostly from a learned potential's proposal. Each element's binding energies are tied to one measured line, so the functionals' agreement on their size shows little, and it's their changes between members that test them. The runs have a frozen core, and on our test molecules r²SCAN's 2p shifts of Al, Si, P and S were on average 6 to 7% larger than all-electron PySCF's, by up to 0.6 eV, and some metals' were off by as large a share or more. A small shift whose initial- and final-state parts nearly cancel can be off by a larger one. A member with unlike atoms of an element gives the sort that its note names. Unless the quantity names an element, that atom can be of another element from one member to the next, as the one that binds comes first. Outside metals each face has its own zero, its vacuum level, so a change of binding energy between faces includes that of their potentials, and spectra wouldn't show it as it stands. Members can differ in their site and coverage, and their own records have the known errors."], "members": [{"member": "GaMe3", "note": "2p3/2 of Ga in C2H6Ga, bonded to 2 C, and to Ge of the surface; its sort is unchecked against measurements", "r²SCAN": 1121.8, "HSE06": 1121.8, "PBEsol": 1121.61}, {"member": "GaEt3", "note": "2p3/2 of Ga in C4H10Ga, bonded to 2 C, and to 2 Ge of the surface; its sort is unchecked against measurements", "r²SCAN": 1120.96, "HSE06": 1120.93, "PBEsol": 1120.86}], "agreement": {"margin": 0.1, "all methods": {"on_each_member's_sign": {"agree": 2, "disagree": 0}, "on_each_pair's_order": {"agree": 1, "disagree": 0}}, "HSE06 against r²SCAN": {"on_each_member's_sign": {"agree": 2, "disagree": 0}, "on_each_pair's_order": {"agree": 1, "disagree": 0}, "mean_difference": -0.015, "mean_absolute_difference_as_percent_of_the_mean_size": 0.0, "mean_absolute_difference_in_changes_between_members_as_percent_of_their_mean_size": 3.6}, "PBEsol against r²SCAN": {"on_each_member's_sign": {"agree": 2, "disagree": 0}, "on_each_pair's_order": {"agree": 1, "disagree": 0}, "mean_difference": -0.145, "mean_absolute_difference_as_percent_of_the_mean_size": 0.0, "mean_absolute_difference_in_changes_between_members_as_percent_of_their_mean_size": 10.7}}}, {"quantity": "shift of the named atom's line from the free molecule's, in eV", "methods_and_checks": ["Plane-wave PAW DFT in VASP 6.6.1, as the difference of total energies with and without a core hole, corrected on a surface for the hole's periodic images. Each functional takes the same structure, which r²SCAN+rVV10 in our DFT code relaxed, mostly from a learned potential's proposal. Each element's binding energies are tied to one measured line, so the functionals' agreement on their size shows little, and it's their changes between members that test them. The runs have a frozen core, and on our test molecules r²SCAN's 2p shifts of Al, Si, P and S were on average 6 to 7% larger than all-electron PySCF's, by up to 0.6 eV, and some metals' were off by as large a share or more. A small shift whose initial- and final-state parts nearly cancel can be off by a larger one. A member with unlike atoms of an element gives the sort that its note names. Unless the quantity names an element, that atom can be of another element from one member to the next, as the one that binds comes first. Outside metals each face has its own zero, its vacuum level, so a change of binding energy between faces includes that of their potentials, and spectra wouldn't show it as it stands. Members can differ in their site and coverage, and their own records have the known errors."], "members": [{"member": "GaMe3", "note": "2p3/2 of Ga in C2H6Ga, bonded to 2 C, and to Ge of the surface; counted from free GaMe3's Ga bonded to 3 C; its sort is unchecked against measurements", "r²SCAN": -1.36, "HSE06": -1.36, "PBEsol": -1.46}, {"member": "GaEt3", "note": "2p3/2 of Ga in C4H10Ga, bonded to 2 C, and to 2 Ge of the surface; counted from free GaEt3's Ga bonded to 3 C; its sort is unchecked against measurements", "r²SCAN": -1.8, "HSE06": -1.83, "PBEsol": -1.8}], "agreement": {"margin": 0.1, "all methods": {"on_each_member's_sign": {"agree": 2, "disagree": 0}, "on_each_pair's_order": {"agree": 1, "disagree": 0}}, "HSE06 against r²SCAN": {"on_each_member's_sign": {"agree": 2, "disagree": 0}, "on_each_pair's_order": {"agree": 1, "disagree": 0}, "mean_difference": -0.015, "mean_absolute_difference_as_percent_of_the_mean_size": 0.9, "mean_absolute_difference_in_changes_between_members_as_percent_of_their_mean_size": 6.8}, "PBEsol against r²SCAN": {"on_each_member's_sign": {"agree": 2, "disagree": 0}, "on_each_pair's_order": {"agree": 1, "disagree": 0}, "mean_difference": -0.05, "mean_absolute_difference_as_percent_of_the_mean_size": 3.2, "mean_absolute_difference_in_changes_between_members_as_percent_of_their_mean_size": 22.7}}}, {"quantity": "C 1s binding energy from the clean face's vacuum level, in eV", "methods_and_checks": ["Plane-wave PAW DFT in VASP 6.6.1, as the difference of total energies with and without a core hole, corrected on a surface for the hole's periodic images. Each functional takes the same structure, which r²SCAN+rVV10 in our DFT code relaxed, mostly from a learned potential's proposal. Each element's binding energies are tied to one measured line, so the functionals' agreement on their size shows little, and it's their changes between members that test them. The runs have a frozen core, and on our test molecules r²SCAN's 2p shifts of Al, Si, P and S were on average 6 to 7% larger than all-electron PySCF's, by up to 0.6 eV, and some metals' were off by as large a share or more. A small shift whose initial- and final-state parts nearly cancel can be off by a larger one. A member with unlike atoms of an element gives the sort that its note names. Unless the quantity names an element, that atom can be of another element from one member to the next, as the one that binds comes first. Outside metals each face has its own zero, its vacuum level, so a change of binding energy between faces includes that of their potentials, and spectra wouldn't show it as it stands. Members can differ in their site and coverage, and their own records have the known errors."], "members": [{"member": "GaMe3", "note": "1s of C in CH3, bonded to 3 H, and to Ge of the surface; its sort is unchecked against measurements", "r²SCAN": 288.58, "HSE06": 288.57, "PBEsol": 288.6}, {"member": "GaEt3", "note": "1s of C in C2H5, bonded to 2 H and C, and to Ge of the surface; its sort is unchecked against measurements", "r²SCAN": 288.74, "HSE06": 288.73, "PBEsol": 288.77}], "agreement": {"margin": 0.1, "all methods": {"on_each_member's_sign": {"agree": 2, "disagree": 0}, "on_each_pair's_order": {"agree": 1, "disagree": 0}}, "HSE06 against r²SCAN": {"on_each_member's_sign": {"agree": 2, "disagree": 0}, "on_each_pair's_order": {"agree": 1, "disagree": 0}, "mean_difference": -0.01, "mean_absolute_difference_as_percent_of_the_mean_size": 0.0, "mean_absolute_difference_in_changes_between_members_as_percent_of_their_mean_size": 0.0}, "PBEsol against r²SCAN": {"on_each_member's_sign": {"agree": 2, "disagree": 0}, "on_each_pair's_order": {"agree": 1, "disagree": 0}, "mean_difference": 0.025, "mean_absolute_difference_as_percent_of_the_mean_size": 0.0, "mean_absolute_difference_in_changes_between_members_as_percent_of_their_mean_size": 6.2}}}, {"quantity": "shift from the substrate's own line, of a surface atom that the species has changed, in eV", "methods_and_checks": ["Plane-wave PAW DFT in VASP 6.6.1, as the difference of total energies with and without a core hole, corrected on a surface for the hole's periodic images. Each functional takes the same structure, which r²SCAN+rVV10 in our DFT code relaxed, mostly from a learned potential's proposal. Each element's binding energies are tied to one measured line, so the functionals' agreement on their size shows little, and it's their changes between members that test them. The runs have a frozen core, and on our test molecules r²SCAN's 2p shifts of Al, Si, P and S were on average 6 to 7% larger than all-electron PySCF's, by up to 0.6 eV, and some metals' were off by as large a share or more. A small shift whose initial- and final-state parts nearly cancel can be off by a larger one. A member with unlike atoms of an element gives the sort that its note names. Unless the quantity names an element, that atom can be of another element from one member to the next, as the one that binds comes first. Outside metals each face has its own zero, its vacuum level, so a change of binding energy between faces includes that of their potentials, and spectra wouldn't show it as it stands. Members can differ in their site and coverage, and their own records have the known errors."], "members": [{"member": "GaMe3", "note": "3d5/2 of surface Ge bonded to 3 Ge, and to C of the species; its sort is unchecked against measurements", "r²SCAN": -0.04, "HSE06": -0.02, "PBEsol": -0.04}, {"member": "GaEt3", "note": "3d5/2 of surface Ge bonded to 3 Ge, and to C of the species; its sort is unchecked against measurements", "r²SCAN": -0.02, "HSE06": 0.01, "PBEsol": -0.03}], "agreement": {"margin": 0.1, "all methods": {"on_each_member's_sign": {"agree": 0, "disagree": 0, "too_close_to_tell": 2}, "on_each_pair's_order": {"agree": 0, "disagree": 0, "too_close_to_tell": 1}}, "HSE06 against r²SCAN": {"on_each_member's_sign": {"agree": 0, "disagree": 0, "too_close_to_tell": 2}, "on_each_pair's_order": {"agree": 0, "disagree": 0, "too_close_to_tell": 1}, "mean_difference": 0.025, "mean_absolute_difference_as_percent_of_the_mean_size": null, "mean_absolute_difference_in_changes_between_members_as_percent_of_their_mean_size": null}, "PBEsol against r²SCAN": {"on_each_member's_sign": {"agree": 0, "disagree": 0, "too_close_to_tell": 2}, "on_each_pair's_order": {"agree": 0, "disagree": 0, "too_close_to_tell": 1}, "mean_difference": -0.005, "mean_absolute_difference_as_percent_of_the_mean_size": null, "mean_absolute_difference_in_changes_between_members_as_percent_of_their_mean_size": null}}}]}